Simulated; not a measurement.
{"formula": "Cs3NaCr2O8", "space_group": "P-3m1", "property": "effective masses", "method": {"name": "r²SCAN without spin–orbit coupling or phonons, as the bare bands' conductivity masses, averaged over each edge's carriers at 300 K", "program": "The DFT code and BoltzTraP2 26.3.1"}, "notes": ["A carrier's mass is the harmonic mean over directions.", "The distance to the next band is the least at one k-point, among the states within 0.1 eV of the edge.", "The remaining notes are on the crystal's structure and ground state.", "In a chromate or an alkali metal's vanadate, the gap in r²SCAN can be too wide, as four were by 15 to 23% in our tests."], "caution": "Some of these results are doubtful; see the notes after them.", "values": {"electron_mass_mₑ": 6.9, "electron_masses_by_direction_mₑ": {"in the ab plane": 10, "along c": 4.2}, "electron_density_of_states_mass_mₑ": 11, "effective_density_of_conduction_states_at_300_K_per_cm3": 9.5e+20, "conduction_bottom_at": "K", "distance_to_the_next_conduction_band_eV": 0.01, "hole_mass_mₑ": 5.8, "hole_masses_by_direction_mₑ": {"in the ab plane": 10, "along c": 3.1}, "hole_density_of_states_mass_mₑ": 8.1, "effective_density_of_valence_states_at_300_K_per_cm3": 5.8e+20, "valence_top_at": "K", "distance_to_the_next_valence_band_eV": 0.0}, "structure": {"cell": {"a": 6.166, "c": 8.122}, "sites": [["Cs", "1a", 0, 0, 0], ["Cs", "2d", "1/3", "2/3", 0.3218], ["Na", "1b", 0, 0, 0.5], ["Cr", "2d", "1/3", "2/3", 0.7551], ["O", "2d", "1/3", "2/3", 0.9549], ["O", "6i", 0.1878, 0.8122, 0.6858]], "relaxed_in": "r²SCAN", "starting_structure": "a calculated one, made by putting other elements into a structure from the Materials Project or the Crystallography Open Database and relaxing it with the learned potential PET-OMat"}, "ground_state": {"method": "r²SCAN", "program": "dft", "energy_above_hull_meV_per_atom": 4, "magnetic_order": "none"}, "notes_on_the_results": {"on_the_method": {"known_error": "We have no test on bands as narrow as its electrons' and holes', whose masses depend strongly on the functional, and whose real carriers often hop as small polarons."}}, "run_times": {"this_property": ["r²SCAN single point with band energies, 2 runs (14 atoms, 36 k-points): 12 s (bands at 20 k-points) and 18 s (bands at 31 k-points) on 4 vCPUs (Intel Xeon).", "r²SCAN single point with band energies, 3 runs (14 atoms, 36 k-points): from 13 s (bands at 184 k-points) to 28 s (bands at 320 k-points) on 16 vCPUs (AMD EPYC), summing to 62 s.", "BoltzTraP2, band interpolation and Boltzmann transport (14 atoms, 10 bands, 207 irreducible k-points): 6 s on 4 vCPUs (Intel Xeon).", "Together these used 19 vCPU-minutes."]}}